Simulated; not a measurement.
{"formula": "Ba3In4O9", "space_group": "R32", "property": "surface energy and band edges", "of": {"face": "(0 1 -1 2)", "terminations": ["BaO, with O at 0.60 Å beneath it as cut", "O, with Ba at 0.16 Å beneath it as cut"]}, "method": {"name": "r²SCAN on a slab, with HSE06 for the band edges that are marked so", "program": "dft", "known_error": "In our tests on ten faces, ionisation energies were on average 0.4 eV off in HSE06 and 0.8 in r²SCAN, and up to 1.1 and 1.7 too low (MgO), and seven faces' affinities 0.3 and 0.4 eV off on average, and up to 0.9 and 1.2; the surface energy is untested."}, "notes": ["The band edges are the crystal's own, and leave out the face's states in the gap, which either side may hold.", "The cut breaks 19.1 Ba–O (2.72 to 3.23 Å) and 5.7 In–O (2.13 to 2.15 Å) bonds per nm², for the two new faces together.", "The slab's two sides differ, so its energy and stress are their means, and any pair of numbers is in the order of the terminations.", "The slab is bare and stoichiometric. A learned potential (PET-OMat) chose its cut and starting positions, from which r²SCAN relaxed it, with its middle held. A reconstruction may have been missed.", "The remaining notes are on the crystal's structure and ground state.", "The gap of an oxide of Zn, Cd, In or tetravalent Sn in r²SCAN is often half the real one."], "structure": {"cell": {"a": 5.91, "c": 24.476}, "sites": [["Ba", "3a", 0, 0, 0], ["Ba", "6c", 0, 0, 0.4196], ["In", "6c", 0, 0, 0.1593], ["In", "6c", 0, 0, 0.2822], ["O", "9d", 0.4595, 0, 0], ["O", "18f", 0.0129, 0.5396, 0.4434]], "relaxed_in": "r²SCAN", "starting_structure": "a calculated one, made by putting other elements into a structure from the Materials Project or the Crystallography Open Database and relaxing it with the learned potential PET-OMat", "slab": {"atoms": 80, "thickness_A": 23.6, "surface_cell": {"a": 5.91, "b": 8.84, "gamma": 90.0}}}, "values": {"mean_surface_energy_J_per_m2": 0.81, "ionisation_energy_eV": [4.34, 4.6], "electron_affinity_eV": [2.08, 2.34], "ionisation_energy_hse06_eV": [4.94, 5.17], "electron_affinity_hse06_eV": [1.86, 2.09], "filled_surface_states_above_valence_top_eV": 0.16, "mean_tensile_surface_stress_averaged_over_directions_N_per_m": 1.1, "outer_atoms_move_out_from_slab_middle_A": [{"Ba": -0.24, "O": 0.05}, {"O": -0.05}]}, "ground_state": {"method": "r²SCAN", "program": "dft", "energy_above_hull_meV_per_atom": 18, "magnetic_order": "none"}, "notes_on_the_results": {"notes": ["Another cut of this face gives 0.81 J/m²."]}, "run_times": {"this_property": ["The learned potential PET-OMat, first guess at the structure, which DFT may not use (16 atoms): 7 s on 4 vCPUs (AMD EPYC).", "The learned potential PET-OMat, screening and relaxations of candidate slabs, 4 runs: from 1.9 min (at most 128 atoms, 1 face) to 11 min (at most 128 atoms, 14 faces) on 16 vCPUs, summing to 18 min.", "r²SCAN single point, 13 runs (cell with vacuum): from 22 s (48 atoms, 9 k-points) to 3.7 min (160 atoms, 8 k-points) on 16 vCPUs, summing to 15 min.", "r²SCAN single point, 5 runs: from 24 s (16 atoms, 72 k-points) to 60 s (48 atoms, 12 k-points, cell with vacuum) on 4 vCPUs, summing to 3.4 min.", "r²SCAN relaxation in a fixed cell (48 atoms, 6 k-points, cell with vacuum, 7 steps): 5 s on one H100 GPU.", "r²SCAN relaxation in a fixed cell, 7 runs (cell with vacuum): from 33 s (48 atoms, 9 k-points, 6 steps) to 3.1 min (160 atoms, 3 k-points, 9 steps) on 16 vCPUs (AMD EPYC), summing to 10 min.", "r²SCAN single point with band energies, 4 runs (cell with vacuum): from 2.3 min (64 atoms, 16 k-points, bands at 26 k-points) to 8.7 min (160 atoms, 8 k-points, bands at 18 k-points) on 16 vCPUs (AMD EPYC), summing to 18 min.", "r²SCAN single point with band energies, 2 runs (16 atoms, bands at 1 k-point): 10 s (36 k-points) and 12 s (49 k-points) on 4 vCPUs (AMD EPYC).", "HSE06 single point with band energies (16 atoms, 49 k-points, bands at 2 k-points): 26 s on 16 vCPUs (AMD EPYC).", "HSE06 single point, 3 runs (cell with vacuum): from 18 min (48 atoms, 6 k-points) to 52 min (80 atoms, 3 k-points) on 16 vCPUs (AMD EPYC), summing to 1.8 h.", "HSE06 single point (96 atoms, 3 k-points, cell with vacuum): 95 min on 32 vCPUs (AMD EPYC).", "Together these used 97 vCPU-hours and 5 s of an H100.", "These runs were for 4 cuts of its faces together."]}}